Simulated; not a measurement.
{"formula": "Ti6AuZn", "space_group": "Pm-3", "property": "Mössbauer parameters", "of": {"nucleus": "197Au"}, "method": {"name": "r²SCAN", "program": "dft", "known_error": "Those of linear gold(I) were 11 to 38% too small, and those of square-planar gold(III) up to 1.9 mm/s off, most of all where the measured one is near zero. These runs use the DFT code's usual PAW data, as the ground state did."}, "notes": ["The hyperfine field rests on the calculated magnetic order, leaves out its orbital and dipolar parts, which can be as large, and isn't given as a value. It has hardly been tested at this nucleus, and may be several times off.", "Spin–orbit coupling is left out, which can move the gradients at and beside Au. In our tests it moved some heavy elements' by next to nothing, and Bi's in Bi₂Se₃ by over half.", "The gradients are those of the magnetic state, whose order, uneven filling of the orbitals or slight distortion can give a site a gradient or an asymmetry that the structure's symmetry forbids.", "The line was fitted to shifts from −1.47 to +2.45 mm/s, so one outside that range may be further off."], "caution": "The crystal's structure or ground state is in some doubt; see the notes after the results.", "values": {"sites": {"Au": {"isomer_shift_mm_per_s": null, "quadrupole_splitting_mm_per_s": -0.09, "Vzz_1e21_V_per_m2": -0.85, "asymmetry": 0.11, "Vzz_axis": "along ⟨100⟩", "contact_hyperfine_field_T": null}}}, "structure": {"cell": {"a": 5.07}, "sites": [["Ti", "6f", 0.2502, 0, 0.5], ["Au", "1a", 0, 0, 0], ["Zn", "1b", 0.5, 0.5, 0.5]], "relaxed_in": "r²SCAN", "starting_structure": "a calculated one from the Open Quantum Materials Database"}, "ground_state": {"method": "r²SCAN", "program": "dft", "energy_above_hull_meV_per_atom": 10, "magnetic_order": "antiferromagnetic"}, "notes_on_the_results": {"notes": ["The parameters are for atoms at rest. Velocities are for the γ ray of 77.3 keV. The splitting has the sign of eQVzz, for the ground level's tabulated quadrupole moment Q of +547 mb (Stone, IAEA, INDC(NDS)-0833, 2021).", "At Au the isomer shift comes out as +6.03 mm/s.", "At Au, a coarser mesh of k-points changes the quadrupole splitting by 0.01 mm/s.", "At Au the calculation gives a contact hyperfine field of −8.8 T, counted as positive along the crystal's net spin moment.", "By Löwdin's projections in the DFT code, Au's d orbitals hold 9.45 electrons, and dxy + dx²−y² − (dxz + dyz)/2 − dz² is 0.00, with z along the axis of Vzz. These counts move charge from anions to cations, so they compare only between sites with like neighbours, and to about 0.03 electron. A positive imbalance makes Vzz more positive, but uneven p orbitals, which aren't counted, often outweigh it.", "The isomer shift is against a source in Pt, from the density at the nucleus by a straight line that is fitted to the measured shifts of 12 sites. It misses those by nearly a fifth of their range, so the shift isn't given as a value.", "The structure's symmetry would allow no gradient at Au, but the magnetic order, or a distortion too slight to be shown, breaks that symmetry.", "The remaining notes are on the crystal's structure and ground state.", "DFT often gives a metal weak moments that the real one lacks, so this one's may not be real."]}, "run_times": {"this_property": ["r²SCAN single point with electric field gradients (16 atoms, 800 k-points, spin-polarised): 11 min on 16 vCPUs (Intel Xeon).", "r²SCAN single point with electric field gradients on a coarser k-mesh as a check (16 atoms, 350 k-points, spin-polarised): 5.6 min on 16 vCPUs (Intel Xeon).", "r²SCAN single point (16 atoms, 432 k-points, spin-polarised): 69 s on 16 vCPUs (AMD EPYC).", "Together these used 4.8 vCPU-hours."]}}